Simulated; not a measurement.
{"formula": "MgCdSn2As4", "space_group": "I-4", "property": "point defect", "of": {"defect": "As vacancy"}, "method": {"name": "DD-RSH-CAM supercell at one k-point, with the atoms held where r²SCAN+rVV10 left them after a search in PBEsol, and corrected for its size", "program": "VASP 6.6.1, with our DFT code for the band gap and the permittivities, our DFT code for the step to the valence-band top, and pydefect 0.10.1 for the correction", "known_error": "Seven anion vacancies' levels were 0.2 eV from measured ones on average. Any check of this hybrid's levels against measurement, here or in the notes, used r²SCAN's step from the supercell's highest filled level to the valence-band top. None was repeated with the hybrid's own step, which is used here. That step is calculated in our DFT code, and is taken to be the same in VASP."}, "notes": ["Charges from +3 to −1 were calculated, in a supercell of 48 atoms whose images lie 11.3 Å apart. There, at one mean-value k-point, away from Γ, VASP relaxed twelve defect structures with PBEsol, and then, with r²SCAN+rVV10, the best at each charge that the defect held. A relaxation stops, often at its first step in the second functional, once it is predicted to gain under 4 meV more in the first or 8 meV in the second, and that gain is counted. One that runs out of steps may have up to 50 meV left. The size correction (after Kumagai and Oba) uses a static permittivity of 13.8 to 14.3 by axis."], "caution": "Some of these results are doubtful; see the notes after them.", "values": {"host_band_gap_eV": 0.95, "stable_charges": [1, 0, -1], "transition_levels": [{"charges": "+1/0", "above_valence_band_eV": 0.44, "below_conduction_band_eV": 0.51}, {"charges": "0/-1", "above_valence_band_eV": 0.7, "below_conduction_band_eV": 0.25}]}, "structure": {"cell": {"a": 6.094, "c": 11.909}, "sites": [["Mg", "2a", 0, 0, 0], ["Cd", "2c", 0, 0.5, 0.25], ["Sn", "2b", 0, 0, 0.5], ["Sn", "2d", 0, 0.5, 0.75], ["As", "8g", 0.2469, 0.2521, 0.8765]], "relaxed_in": "r²SCAN+rVV10", "starting_structure": "a calculated one from the Open Quantum Materials Database"}, "ground_state": {"method": "r²SCAN+rVV10", "program": "our DFT code", "energy_above_hull_meV_per_atom": 0, "magnetic_order": "none"}, "notes_on_the_results": {"notes": ["VASP then ran DD-RSH-CAM on three of the defect's structures and on the perfect cell, with the atoms held. Those are the states that were stable in r²SCAN or might become so, and the hybrid hasn't tested any other charge. The valence-band top is the perfect cell's highest level, moved by DD-RSH-CAM's own step from its k-point to the true top, and the gap of 0.9 eV is DD-RSH-CAM's by our DFT code. These values leave out spin–orbit coupling, which narrows the ground state's gap by 0.08 eV. The step from the perfect cell's highest filled level to the valence-band top is 0.24 eV, by two DD-RSH-CAM runs in our DFT code on r²SCAN+rVV10's structures: the perfect supercell at its one k-point, and the crystal's own cell on a k-mesh. Having only one k-point shifts that level, usually downwards through the exact exchange, and counting the step from it cancels that error. DD-RSH-CAM's share of exact exchange falls from 100% at short range to 9% at long range, which is the inverse of the crystal's electronic permittivity, and is half way between at 0.4 Å.", "As the Fermi level rises through the gap, the defect's charge goes from +1 to 0, then −1. (+1/0) lies 0.44 eV above the valence-band top and 0.51 eV below the conduction-band bottom. (0/−1) lies 0.70 eV above the valence-band top and 0.25 eV below the conduction-band bottom.", "Counting from the valence-band top, the study from r²SCAN+rVV10's energies, in HSE06's gap of 0.8 eV, has (+1/0) at 0.34 eV; (0/−1) at 0.57 eV. That puts (+1/0) 0.50 eV and (0/−1) 0.27 eV below HSE06's conduction-band bottom. Not all of that study's levels are settled.", "At a charge of +1, its nearest Mg (at first 2.61 Å away) moves about 0.25 Å outwards, its 2 nearest Sn (at first 2.61 Å away) move about 0.3 Å inwards, and its nearest Cd (at first 2.65 Å away) moves about 0.4 Å outwards. At a charge of 0, with one unpaired electron and 64% of the atoms' spin on two Sn and two As, its nearest Mg (at first 2.61 Å away) moves about 0.1 Å outwards, its 2 nearest Sn (at first 2.61 Å away) move about 0.4 Å inwards, and its nearest Cd (at first 2.65 Å away) moves about 0.35 Å outwards. At a charge of −1, its nearest Mg (at first 2.61 Å away) moves about 0.45 Å inwards, its 2 nearest Sn (at first 2.61 Å away) move about 0.4 Å inwards, and its nearest Cd (at first 2.65 Å away) moves about 0.35 Å outwards.", "The remaining notes are on the crystal's structure and ground state.", "At its size, the gap in r²SCAN+rVV10 is typically 20 to 40% too narrow, by our tests, and can be under half the real one."]}, "run_times": {"this_property": ["Our DFT code, r²SCAN DFPT permittivity and Born charges with their ground state (8 atoms, 200 k-points, further k-points of its own for the field's response): 1.8 min on 16 vCPUs (AMD EPYC).", "Our DFT code, RPA@r²SCAN dielectric matrix at one q-point with its ground state (8 atoms, 4 k-points, 922 empty bands, 150 eV screening cutoff): 28 s on 16 vCPUs (AMD EPYC).", "Our DFT code, DD-RSH-CAM single point (8 atoms, 75 k-points): 64 s on 16 vCPUs (AMD EPYC).", "Our DFT code, r²SCAN single point, 2 runs (8 atoms): 11 s (4×4×4 k-mesh) and 19 s (200 k-points) on 4 vCPUs (AMD EPYC).", "Our DFT code, r²SCAN single point with band energies, 3 runs (8 atoms, 5×5×5 k-mesh): from 12 s (bands at 3 k-points) to 30 s (bands at 97 k-points) on 4 vCPUs (AMD EPYC), summing to 56 s.", "Our DFT code, HSE06 single point (8 atoms, 75 k-points): 43 s on 16 vCPUs (AMD EPYC).", "Our DFT code, r²SCAN DFPT Γ-point phonons, permittivity and Born charges with their ground state (8 atoms, 200 k-points, further k-points of its own for the field's response): 2.8 min on 16 vCPUs (AMD EPYC).", "pydefect, finite-size charge corrections, 13 runs: 2 to 3 s each on 4 vCPUs, summing to 31 s.", "Our DFT code, DD-RSH-CAM single point of the perfect supercell for the step to the valence-band top (48 atoms, 1 k-point): 32 s on 16 vCPUs (Intel Xeon).", "Our DFT code, DD-RSH-CAM single point with band edges for the step to the valence-band top (8 atoms, 125 k-points): 39 s on 16 vCPUs (Intel Xeon).", "Its runs, timed or not, include those on the perfect crystal, and the semilocal search for the defect's structures."]}}